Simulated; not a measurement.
{"formula": "NdAl3Br12", "space_group": "P3_121", "property": "lattice thermal conductivity", "of": {"temperature_K": 600}, "method": {"name": "the phonons' Boltzmann equation by relaxation times, with three-phonon and isotope scattering, and wave-like tunnelling between branches, on forces from r²SCAN+rVV10", "program": "Our DFT code and phono3py 4.13, with our own scripts for the force constants", "known_error": "In our tests near 300 K, some in PBEsol, crystals that were too anharmonic for this method or had imaginary modes came out at 0.3 to 4 times the measured value."}, "notes": ["The crystal is taken as perfectly ordered, and any mixing of its elements on one kind of site, as in a solid solution, would usually lower the conductivity, and greatly if their masses differ widely.", "Our tests of these vibrations against measurement had no crystal with a partly filled 4f shell in the core.", "The remaining notes are on the crystal's structure and ground state.", "Nd is calculated as trivalent, with its 4f electrons held in the core, so their moment and levels are left out. Its PAW file is pslibrary's, regenerated with an added f projector that was set by agreement with VASP.", "The gap in r²SCAN+rVV10 is usually too narrow, but the 4f levels that are left out, above all Pr's and Tb's, can really lie inside a wide gap, and make the real one narrower still."], "caution": "Some of these results are doubtful; see the notes after them.", "values": {"conductivity_W_per_m_K": null}, "structure": {"cell": {"a": 10.277, "c": 18.317}, "sites": [["Nd", "3a", 0.274, 0, "1/3"], ["Al", "3b", 0.8944, 0, "5/6"], ["Al", "6c", 0.3108, 0.6795, 0.6085], ["Br", "6c", 0.0302, 0.7834, 0.0632], ["Br", "6c", 0.075, 0.8739, 0.4702], ["Br", "6c", 0.0783, 0.5039, 0.5527], ["Br", "6c", 0.1171, 0.417, 0.9796], ["Br", "6c", 0.2123, 0.4971, 0.2024], ["Br", "6c", 0.2366, 0.7009, 0.3778]], "relaxed_in": "r²SCAN+rVV10", "starting_structure": "a calculated one from the Materials Project"}, "ground_state": {"method": "r²SCAN+rVV10", "program": "our DFT code", "energy_above_hull_meV_per_atom": 11, "magnetic_order_without_4f_moments": "none"}, "notes_on_the_results": {"notes": ["The conductivity isn't settled, since the fitted force constants give imaginary phonons, among them one of 4i cm⁻¹ at Γ, with 91% of its kinetic energy on Br (36% on Br4 and 29% on Br5), which may be the fit's error or a real instability.", "With the imaginary modes simply left out, phono3py gives 0.18 W/(m K) at 600 K, as a mean over directions, with principal values from 0.18 to 0.20. That is by relaxation times and tunnelling, and without four-phonon scattering. It may be far off, and counts as no value. In our test in DFT, five real crystals with modes of up to 110i cm⁻¹ came out at 0.3 to 1.9 times their measured conductivities.", "The 4f levels that are held in the core, which scatter phonons in a real crystal, are left out. An element's sites are numbered in the order in which the structure lists them.", "Its harmonic spectrum, by frozen waves, leaves it unsettled whether any mode is imaginary. The lowest came out at 1i cm⁻¹ at Γ."]}, "run_times": {"this_property": ["Drawing of randomly displaced supercells: 5 s on 4 vCPUs (Intel Xeon).", "Our DFT code, r²SCAN+rVV10 single point, 48 runs: from 13 s (144 atoms, 1 k-point) to 4.3 min (240 atoms, 2 k-points) on 16 vCPUs, summing to 65 min.", "Our DFT code, r²SCAN DFPT permittivity and Born charges with their ground state (48 atoms, 9 k-points, 16-point k-mesh for the field's response in a reduced basis): 15 min on 16 vCPUs (Intel Xeon).", "phono3py, harmonic phonons, after a fit of force constants to given forces (48 atoms, 75 q-points): 5.5 min on 16 vCPUs (AMD EPYC).", "phono3py, phonon Boltzmann transport by relaxation times with three-phonon scattering, after a fit of force constants to given forces (48 atoms, 75 q-points): 7.2 min on 16 vCPUs (AMD EPYC).", "Together these used 25 vCPU-hours."]}}